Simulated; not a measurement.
{"formula": "CaMnSiO4", "space_group": "Pnma", "property": "effective masses", "method": {"name": "r²SCAN+U without spin–orbit coupling or phonons, as the bare bands' conductivity masses, averaged over each edge's carriers at 300 K", "program": "The DFT code and BoltzTraP2 26.3.1"}, "notes": ["A carrier's mass is the harmonic mean over directions.", "The distance to the next band is the least at one k-point, among the states within 0.1 eV of the edge.", "The moments are held in their order, which a real crystal may have lost at 300 K. Another order, even of nearly the same energy, can halve or double a heavy mass.", "These masses can depend strongly on the U, and with the same U two codes differed by a quarter in one of our tests. Real carriers in such a crystal may hop as small polarons, which are left out.", "Coordinates of k are in the reciprocal axes of the conventional cell.", "The remaining notes are on the crystal's structure and ground state.", "In our tests on oxides of divalent Mn or Ni, the gap in r²SCAN with a U was mostly too narrow, by up to 1.8 eV.", "r²SCAN+U can choose the wrong magnetic order, or give one to a crystal that really has none."], "caution": "Some of these results are doubtful; see the notes after them.", "values": {"electron_mass_mₑ": 0.49, "electron_masses_by_direction_mₑ": {"along b": 0.48, "along c": 0.48, "along a": 0.5}, "electron_density_of_states_mass_mₑ": 0.48, "effective_density_of_conduction_states_at_300_K_per_cm3": 8.3e+18, "conduction_bottom_at": "Γ", "distance_to_the_next_conduction_band_of_its_spin_eV": 1.02, "hole_mass_mₑ": 15, "hole_masses_by_direction_mₑ": {"along b": 12, "along c": 15, "along a": 24}, "hole_density_of_states_mass_mₑ": 16, "effective_density_of_valence_states_at_300_K_per_cm3": 1.7e+21, "valence_top_at": "zone-boundary point k = (0, 0.5, 0.5)", "distance_to_the_next_valence_band_of_its_spin_eV": 0.0}, "structure": {"cell": {"a": 11.163, "b": 6.514, "c": 4.927}, "sites": [["Ca", "4c", 0.2222, 0.25, 0.4815], ["Mn", "4a", 0, 0, 0], ["Si", "4c", 0.4125, 0.25, 0.9173], ["O", "4c", 0.0466, 0.25, 0.7274], ["O", "4c", 0.4159, 0.25, 0.2467], ["O", "8d", 0.1538, 0.5492, 0.2836]], "relaxed_in": "r²SCAN+U (U = 1.7 eV on Mn)", "starting_structure": "a calculated one from the Materials Project"}, "ground_state": {"method": "r²SCAN+U", "program": "dft", "energy_above_hull_meV_per_atom": 0, "magnetic_order": "antiferromagnetic"}, "notes_on_the_results": {"notes": ["The remaining notes are on the crystal's structure and ground state.", "In rougher runs, whose k-points may differ, another magnetic order has nearly the lowest one's energy, and a gap in r²SCAN+U that is about 0.3 eV narrower."], "on_the_method": {"known_error": "We have no test on magnets or on bands as narrow as its holes', whose masses depend strongly on the functional and the U, and whose real carriers often hop as small polarons."}}, "run_times": {"this_property": ["r²SCAN+U single point with band energies, 6 runs (28 atoms, 120 k-points, spin-polarised): from 35 s (bands at 34 k-points) to 86 s (bands at 320 k-points) on 16 vCPUs (AMD EPYC), summing to 6.7 min.", "BoltzTraP2, band interpolation and Boltzmann transport (28 atoms, 10 bands, 509 irreducible k-points): 16 s on 4 vCPUs (Intel Xeon).", "Together these used 1.8 vCPU-hours."]}}